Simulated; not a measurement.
{"formula": "MgZnS2", "space_group": "P-4m2", "property": "point defect", "of": {"defect": "Li on Zn's site"}, "method": {"name": "HSE06 supercell at one k-point, with the atoms held where r²SCAN left them after a search in PBEsol, and corrected for its size", "program": "VASP 6.6.1, with our DFT code for the band gap and the permittivities, and pydefect 0.10.1 for the correction", "known_error": "Only two deep acceptors' levels were checked, which were 0.06 and 0.13 eV deeper than measured; it binds localised holes less deeply than our study in r²SCAN, by up to 2 eV in the widest gaps."}, "notes": ["Charges from +1 to −1 were calculated, in a supercell of 48 atoms whose images lie 10.3 Å apart. There, at one mean-value k-point, away from Γ, VASP relaxed ten defect structures with PBEsol, and then, with r²SCAN, the best at each charge that the defect held. A relaxation stops, often at its first step in the second functional, once it is predicted to gain under 4 meV more in the first or 8 meV in the second, and that gain is counted. One that runs out of steps may have up to 50 meV left. The size correction (after Kumagai and Oba) uses a static permittivity of 7.2 to 7.5 by axis.", "This Li has no valence electron left to give once the defect's charge is −1, so at +1 the further holes are on the host's atoms. Only the nearest neighbours are listed, so longer bonds may be left out.", "The remaining notes are on the crystal's structure and ground state.", "The gap in r²SCAN is typically 20 to 30% too narrow, by our tests."], "caution": "Some of these results are doubtful; see the notes after them.", "values": {"host_band_gap_eV": 3.81, "stable_charges": null, "transition_levels": [{"charges": "+1/-1", "above_valence_band_eV": null, "below_conduction_band_eV": null}]}, "structure": {"cell": {"a": 3.901, "c": 5.545}, "sites": [["Mg", "1a", 0, 0, 0], ["Zn", "1c", 0.5, 0.5, 0.5], ["S", "2g", 0, 0.5, 0.2626]], "relaxed_in": "r²SCAN", "starting_structure": "a calculated one from the Materials Project"}, "ground_state": {"method": "r²SCAN", "program": "our DFT code", "energy_above_hull_meV_per_atom": 31, "magnetic_order": "none"}, "notes_on_the_results": {"notes": ["VASP then ran HSE06 on three of the defect's structures and on the perfect cell, with the atoms held. Those are the states that were stable in r²SCAN or might become so, and the hybrid hasn't tested any other charge. The valence-band top is the perfect cell's highest level, moved by r²SCAN's step from its k-point to the true top, and the gap of 3.8 eV is HSE06's by our DFT code.", "As the Fermi level rises through the gap, the defect's charge seems to go from +1 to −1. (+1/−1) isn't settled: at a charge of 0, the study in r²SCAN, with self-interaction taken out, traps its hole, and the hybrid binds it less than that study does, and by under 0.6 eV if at all, on a structure from that study. Whatever that state's energy, the charges +1 and −1 cross 0.40 eV above the valence-band top and 3.41 eV below the conduction-band bottom, so the acceptor level is at least that deep. The charge of +1 may not be stable at all, since the state at a charge of 0 may lie lower.", "Counting from the valence-band top, the study from r²SCAN's energies, in the same gap, has (0/−1) at 0.83 eV. That study's energy at a charge of 0 isn't plain r²SCAN's, whose self-interaction tends to spread a carrier. The trapped hole's energy is taken from its orbital, as calculated in the same structure without that carrier.", "At a charge of −1, it has 4 S at 2.42 Å, where Zn had 4 S at 2.35 Å. At a charge of +1, it has 4 S at 2.29 to 2.42 Å, where Zn had 4 S at 2.35 Å, and lies 0.5 Å off the site, and 2 S atoms have moved 0.9 Å off their sites, and two S have formed a bond of 2.14 Å.", "With self-interaction taken out, the study in r²SCAN traps a hole 0.83 eV from the valence-band top, at a charge of 0. Methods can differ by half an eV or more on such a carrier, even on one structure.", "These further numbers aren't settled. A state at a charge of 0 isn't counted, since a carrier is bound less than in r²SCAN with its self-interaction taken out. If it is counted, then by HSE06's own states, at +1, 0 and −1, the metastable (0/−1) lies 0.37 eV above the valence-band top.", "No starting structure put a second hole into the first one's distortion, so a state with two may lie lower than any here, which would deepen its level or add one.", "HSE06 often makes so wide a gap too narrow, by a few tenths of an eV or, in the widest, by over 2 eV, so levels may lie further from one edge or both than is given, and one just inside the true gap may be missed."]}, "run_times": {"this_property": ["Our DFT code, r²SCAN single point (4 atoms, 96 k-points): 4 s on 4 vCPUs (AMD EPYC).", "Our DFT code, HSE06 single point (4 atoms, 64 k-points): 4 s on 16 vCPUs (AMD EPYC).", "Our DFT code, r²SCAN single point with band energies (4 atoms, 216 k-points, bands at 4 k-points): 5 s on 4 vCPUs (Intel Xeon 6975P-C).", "Our DFT code, r²SCAN DFPT Γ-point phonons, permittivity and Born charges with their ground state (4 atoms, 96 k-points, further k-points of its own for the field's response): 24 s on 4 vCPUs (Intel Xeon 6975P-C).", "pydefect, finite-size charge corrections, 15 runs: 2 to 3 s each on 4 vCPUs, summing to 37 s.", "Its runs, timed or not, include those on the perfect crystal, and the semilocal search for the defect's structures."]}}